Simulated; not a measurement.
{"formula": "Sr2DyRuO6", "space_group": "P2_1/c", "property": "magnetic ground state among collinear orders", "method": {"name": "r²SCAN", "program": "our DFT code", "known_error": "On insulators without a U in our tests, it told rightly whether a magnet has a net moment or is an antiferromagnet in 124 of 135, missed measured ordered moments by 0.4 μB on average, and gave an order to 9 of 22 that really have none. Its competing phases and elements may have used one too. Put on one zero, their energies agreed within 0.13 meV per atom in nine of ten, but about one magnetic run in fifty ended in another state."}, "notes": ["The moments are spins alone, and a site's is that within a sphere whose radius is about 0.4 of its atom's shortest bond. That holds only a third to three quarters of a 4d or 5d ion's spin.", "A label such as O1 counts that element's sites, in the structure's order.", "Dy is calculated as trivalent, with its 4f electrons held in the core, so their moment and levels are left out. Its PAW file is pslibrary's, regenerated with an added f projector that was set by agreement with VASP."], "caution": "Some of these results are doubtful; see the notes after them.", "values": {"magnetic_order_without_4f_moments": "antiferromagnetic", "kind_of_order_is_decided_in_this_method": true, "net_moment_without_4f_moments_μB_per_formula_unit": 0.0, "site_moments_without_4f_moments_μB": {"Ru": [1.6, -1.6], "O1": [0.1, -0.1], "O2": [0.11, -0.11], "O3": [0.1, -0.1]}, "list_of_orders": [{"order": "the ground state's order (spins opposed in 2/3 of the Ru–Ru pairs at 5.77 Å and 2/3 at 5.80 Å)", "energy_meV_per_magnetic_atom": -37}, {"order": "spins opposed in 1/3 of the Ru–Ru pairs at 5.77 Å and 2/3 at 5.80 Å", "energy_meV_per_magnetic_atom": -31}, {"order": "spins opposed in all of the Ru–Ru pairs at 5.77 Å and none at 5.80 Å", "energy_meV_per_magnetic_atom": -29}, {"order": "spins opposed in 2/3 of the Ru–Ru pairs at 5.77 Å and 1/3 at 5.80 Å", "energy_meV_per_magnetic_atom": -27}, {"order": "parallel spins", "energy_meV_per_magnetic_atom": 0}]}, "structure": {"cell": {"a": 5.767, "b": 5.808, "c": 9.972, "beta": 124.99}, "sites": [["Sr", "4e", 0.2583, 0.0336, 0.7508], ["Dy", "2a", 0, 0, 0], ["Ru", "2d", 0.5, 0, 0.5], ["O", "4e", 0.1945, 0.0174, 0.2667], ["O", "4e", 0.2693, 0.6998, 0.0375], ["O", "4e", 0.3423, 0.2301, 0.0392]], "relaxed_in": "r²SCAN", "starting_structure": "a calculated one from the Materials Project"}, "measured": ["The measured magnetic order of its Dy atoms is antiferromagnetic, with both Dy and Ru ordered, at 3.5 K, by neutron diffraction, on a powder (Adroja et al., arXiv:1907.12423, 2019). The calculation holds the 4f electrons of Dy in the core, and so leaves out their moments. Where those moments order, they can change the other spins' order too, so the calculated order may be one that the real crystal has only when it is warmer.", "The measured ordered moment of its Dy atoms is 4.92 ± 0.1 μB, at a low temperature, by neutron diffraction, on a powder (Adroja et al., arXiv:1907.12423, 2019). The calculation holds the 4f electrons of Dy in the core, and so leaves out their moments.", "The measured ordered moment of its Ru atoms is 1.94 μB, at a low temperature, by neutron diffraction, on a powder (Adroja et al., arXiv:1907.12423, 2019).", "A real order can be non-collinear, or repeat over a longer distance than any of the few arrangements that are calculated.", "An ordered moment that is measured by neutrons includes the orbital part, and in an antiferromagnet is lowered by zero-point fluctuations of the spins, while a calculated one is the spin within a sphere."], "ground_state": {"method": "r²SCAN", "program": "our DFT code", "energy_above_hull_meV_per_atom": 0}, "notes_on_the_results": {"notes": ["By their coarse meshes of k-points, the list's energies can be several meV off.", "With no atom moved, an order that alternates from cell to cell lies 0.6 meV per Ru lower than the order that the search found.", "Spins are opposed in 2/3 of the Ru–Ru pairs at 5.77 Å and in 2/3 at 5.80 Å. The spins form alternating (001) layers, 4.1 Å apart.", "This is the lowest state found from nine collinear starts. The list's distances and energies, per Ru, are from rougher runs with fewer k-points, on the structure relaxed from parallel spins. With the full k-points, and relaxed only where that promised a gain, this state lies 37 meV per Ru below parallel spins. Relaxing this order promised next to no gain, so its structure is the one to which the parallel start relaxed. The list leaves out further states, from −19.4 up.", "Without a U, the gap in r²SCAN of a compound with moments on an open d shell can be several times too narrow.", "The ground state leaves out spin–orbit coupling, which is strong on Ru, and can change or remove the moments, and with them the order and any gap."]}}